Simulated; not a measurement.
{"formula": "In8Ga2Sn", "space_group": "C2/m", "property": "orbital make-up of the electronic states", "method": {"name": "r²SCAN, with Löwdin's projections of the states", "program": "our DFT code", "known_error": "In our tests on 61 crystals, our DFT code and VASP agreed within 0.05 eV on a centre and 1 point on a share nine times in ten, but another choice of orbitals often changes a share by 10 to 60% of itself, and typically moves a centre by 0.1 eV, or by 0.3 for an early metal's d and 0.7 for a metal's p."}, "notes": ["Our DFT code projects the states on free atoms' orbitals, made orthogonal by Löwdin's method, and our own script averages over energy, so counts and shares are approximate.", "A shell's centre is the mean energy of the middle 80% of its filled states, over all its element's atoms, and its marks are the means around their 10% and 90% points. Its count includes its share of the bonds, so a formally empty shell has one too.", "Energies are from the Fermi level, and states are counted down to −17 eV. A shell may have gaps between its marks, so its centre is a mean and needn't be a level. Weight in a distant band can pull a mark far out, and the centre too.", "Densities of states are of both spins, and are converged to about 5%, except beside narrow peaks and in dips. Those at the Fermi level are averaged over about 0.1 eV, so beside a steep edge they take in its tail.", "The rest of the states lies in shells that aren't named, such as most elements' outer s, or in no orbital, as between the atoms.", "These states are calculated without spin–orbit coupling, which would split In 5p and Sn 5p.", "The remaining notes are on the crystal's structure and ground state.", "r²SCAN puts grey tin, the reference for Sn, about 0.1 eV per atom too far below white tin, the metal (against the real difference in Mehl et al., arXiv:2010.07168). So a metal's formation energy can be about 0.1 eV too high for each Sn atom, as our fit to measured intermetallics also finds, with a wide scatter. That changes its energy above the hull only where elemental Sn is a competing phase."], "structure": {"cell": {"a": 16.238, "b": 6.311, "c": 5.678, "beta": 106.45}, "sites": [["In", "4i", 0.2012, 0, 0.0214], ["In", "4i", 0.4029, 0, 1.0005], ["In", "8j", 0.0953, 0.2492, 0.5124], ["Ga", "4i", 0.2546, 0, 0.5503], ["Sn", "2a", 0, 0, 0]], "relaxed_in": "r²SCAN", "starting_structure": "a calculated one from the Alexandria database"}, "values": {"filled_shells": {"In 5s": {"electrons_per_atom": 1.3, "centre_eV": -4.6, "lower_mark_eV": -8.6, "upper_mark_eV": -1.1}, "In 5p": {"electrons_per_atom": 1.7, "centre_eV": -3.71, "lower_mark_eV": -8.4, "upper_mark_eV": -0.6}, "Ga 4s": {"electrons_per_atom": 1.3, "centre_eV": -5.5, "lower_mark_eV": -9.2, "upper_mark_eV": -1.3}, "Ga 4p": {"electrons_per_atom": 1.9, "centre_eV": -3.6, "lower_mark_eV": -7.9, "upper_mark_eV": -0.6}, "Sn 5s": {"electrons_per_atom": 1.6, "centre_eV": -6.43, "lower_mark_eV": -9.3, "upper_mark_eV": -2.0}, "Sn 5p": {"electrons_per_atom": 2.2, "centre_eV": -2.8, "lower_mark_eV": -6.9, "upper_mark_eV": -0.5}}, "states_at_the_fermi_level_per_eV_per_atom": 0.44, "mean_states_per_eV_per_atom_in_ranges_from_the_fermi_level": {"−1.5 to 0 eV": 0.44, "−0.3 to 0 eV": 0.44, "0 to 0.3 eV": 0.45, "0 to 1.5 eV": 0.46}, "shares_at_the_fermi_level_percent": {"In 5p": 50, "In 5s": 20, "Ga 4p": 13, "Sn 5p": 9, "Ga 4s": 4, "Sn 5s": 2, "the rest": 2}, "states_at_the_fermi_level_per_eV_per_atom_of_its_element": {"In 5s": 0.12, "In 5p": 0.3, "Ga 4s": 0.1, "Ga 4p": 0.31, "Sn 5s": 0.082, "Sn 5p": 0.44}}, "ground_state": {"method": "r²SCAN", "program": "our DFT code", "energy_above_hull_meV_per_atom": 83, "magnetic_order": "none"}, "notes_on_the_results": {"notes": ["Within 1.5 eV of the Fermi level the density of states, per eV and atom and averaged over about 0.1 eV, is highest (0.49) at +0.80 eV. Within 1.5 eV of the Fermi level it is lowest (0.41) at −1.00 eV."]}, "run_times": {"this_property": ["Our DFT code, r²SCAN single point with density of states (11 atoms, 252 k-points, 1,452-point k-mesh for the density of states): 58 s on 16 vCPUs (AMD EPYC)."]}}